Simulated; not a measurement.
{"formula": "ZnInGaSeS3", "space_group": "P1", "property": "infrared spectrum", "method": {"name": "r²SCAN, from the harmonic vibrations at Γ and the Born charges", "program": "dft", "known_error": "In our tests of r²SCAN on 200 measured infrared and Raman lines of 41 crystals, half of the frequencies were within 1.6% and nine in ten within 7%, soft ones worst, but no intensity was compared with a measurement."}, "notes": ["By symmetry, the optical modes are 18A, seen in both Raman and infrared spectra.", "Only a few kinds of bond are examined in naming a mode's motion, so it may also stretch others.", "The lines are at their harmonic, transverse frequencies. Stability away from Γ wasn't calculated. Intensities are areas, averaged over directions and for a mole of the formula as it's written. A relative one has the largest as 100. Only the main shares of the kinetic energy are given.", "The remaining notes are on the crystal's structure and ground state.", "The gap in r²SCAN is typically 20 to 30% too narrow, by our tests."], "structure": {"cell": {"a": 5.581, "b": 5.582, "c": 6.551, "alpha": 114.32, "beta": 114.32, "gamma": 90.82}, "sites": [["Zn", "1a", 0, 0, 0], ["In", "1a", 0.4949, 0.5093, 0.0043], ["Ga", "1a", 0.2546, 0.7648, 0.5099], ["Se", "1a", 0.8902, 0.3761, 0.2872], ["S", "1a", 0.1104, 0.1101, 0.7368], ["S", "1a", 0.367, 0.8976, 0.2684], ["S", "1a", 0.6203, 0.6408, 0.7368]], "relaxed_in": "r²SCAN", "starting_structure": "a calculated one from the Open Quantum Materials Database"}, "values": {"infrared_active_lines": 18, "strongest_line_cm-1": 298, "its_intensity_km_per_mol": 520, "total_intensity_km_per_mol": 1977, "highest_polar_longitudinal_frequency_cm-1": 369, "lines": [{"frequency_cm-1": 83, "symmetry": "A", "relative_intensity": 3, "raman_active": true, "kinetic_energy": "Se 34%, In 29%, Zn 16%"}, {"frequency_cm-1": 88, "symmetry": "A", "relative_intensity": 1, "raman_active": true, "kinetic_energy": "In 41%, Zn 38%"}, {"frequency_cm-1": 96, "symmetry": "A", "relative_intensity": 6, "raman_active": true, "kinetic_energy": "S 36%, In 28%, Ga 26%"}, {"frequency_cm-1": 108, "symmetry": "A", "relative_intensity": 0, "raman_active": true, "kinetic_energy": "Zn 37%, Ga 21%, Se 18%"}, {"frequency_cm-1": 115, "symmetry": "A", "relative_intensity": 0, "raman_active": true, "kinetic_energy": "Zn 46%, In 22%, S 18%"}, {"frequency_cm-1": 150, "symmetry": "A", "relative_intensity": 13, "raman_active": true, "kinetic_energy": "Ga 45%, S 31%, Se 17%"}, {"frequency_cm-1": 187, "symmetry": "A", "relative_intensity": 3, "raman_active": true, "kinetic_energy": "S 36%, Se 28%, Zn 20%"}, {"frequency_cm-1": 208, "symmetry": "A", "relative_intensity": 23, "raman_active": true, "kinetic_energy": "Se 51%, S 24%, Zn 19%"}, {"frequency_cm-1": 215, "symmetry": "A", "relative_intensity": 20, "raman_active": true, "kinetic_energy": "Se 50%, In 25%, S 18%"}, {"frequency_cm-1": 243, "symmetry": "A", "relative_intensity": 37, "raman_active": true, "kinetic_energy": "S 41%, Zn 22%, Ga 18%"}, {"frequency_cm-1": 246, "symmetry": "A", "relative_intensity": 3, "raman_active": true, "kinetic_energy": "S 48%, Zn 18%, Ga 18%"}, {"frequency_cm-1": 249, "symmetry": "A", "relative_intensity": 12, "raman_active": true, "kinetic_energy": "S 42%, Ga 25%"}, {"frequency_cm-1": 298, "symmetry": "A", "relative_intensity": 100, "raman_active": true, "kinetic_energy": "S 77%"}, {"frequency_cm-1": 301, "symmetry": "A", "relative_intensity": 52, "raman_active": true, "kinetic_energy": "S 89%"}, {"frequency_cm-1": 327, "symmetry": "A", "relative_intensity": 61, "raman_active": true, "kinetic_energy": "S 86%", "motion": "stretches Ga–S"}, {"frequency_cm-1": 331, "symmetry": "A", "relative_intensity": 19, "raman_active": true, "kinetic_energy": "S 87%"}, {"frequency_cm-1": 344, "symmetry": "A", "relative_intensity": 17, "raman_active": true, "kinetic_energy": "S 79%, Ga 20%", "motion": "stretches Ga–S"}, {"frequency_cm-1": 345, "symmetry": "A", "relative_intensity": 11, "raman_active": true, "kinetic_energy": "S 87%", "motion": "stretches Ga–S"}]}, "ground_state": {"method": "r²SCAN", "program": "dft", "energy_above_hull_meV_per_atom": 12, "magnetic_order": "none"}, "notes_on_the_results": {"notes": ["The Born charges, as means over directions and each element's atoms, are 2.06 for Zn, 2.87 for In, 2.62 for Ga, −1.63 for Se and −1.97 for S. A line's dipole needn't follow from the mean Born charges, since their principal values run from −2.12 to −0.82 for Se and from −2.53 to −1.12 for S."]}, "run_times": {"this_property": ["r²SCAN DFPT Γ-point phonons, permittivity and Born charges with their ground state (7 atoms, 100 k-points, further k-points of its own for the field's response): 52 s on 16 vCPUs (AMD EPYC)."]}}